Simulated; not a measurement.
{"formula": "SmCo(SeO3)2Cl", "space_group": "P-1", "property": "band gap", "method": {"name": "HSE06, without phonons or spin–orbit coupling", "program": "our DFT code", "known_error": "In our tests on 44 magnetic insulators of 3d metals, HSE06 missed the measured gap, mostly an edge of absorption, by 0.7 eV on average, and was usually too wide."}, "notes": ["The least direct gap is taken within one spin.", "HSE06's band edges were sought on its k-mesh, at points where the ground state's bands lie at or near their edges, and where its own levels pointed to a narrower gap. So a place that symmetry doesn't fix is usually taken from those bands, and is only rough.", "Real 4f levels can lie within the gap, and absorb light below it.", "Excitations within a partly filled d shell can absorb light far below this gap.", "Coordinates of k are in the reciprocal axes of the conventional cell.", "The remaining notes are on the crystal's structure and ground state.", "Sm is calculated as trivalent, with its 4f electrons held in the core, so their moment and levels are left out. Its PAW file is pslibrary's, regenerated with an added f projector that was set by agreement with VASP.", "Sm's empty 4f level may really lie below the conduction band, and narrow the gap.", "r²SCAN+U can choose the wrong magnetic order, or give one to a crystal that really has none."], "structure": {"cell": {"a": 7.15, "b": 8.906, "c": 11.967, "alpha": 97.44, "beta": 105.58, "gamma": 107.89}, "sites": [["Sm", "2i", 0.1675, 0.3812, 0.4343], ["Sm", "2i", 0.1822, 0.9026, 0.9363], ["Co", "2i", 0.0787, 0.6146, 0.1557], ["Co", "2i", 0.0964, 0.1016, 0.654], ["Se", "2i", 0.2456, 0.0152, 0.2513], ["Se", "2i", 0.2679, 0.6037, 0.7413], ["Se", "2i", 0.463, 0.7336, 0.4101], ["Se", "2i", 0.4814, 0.2556, 0.9241], ["Cl", "2i", 0.1342, 0.3751, 0.0508], ["Cl", "2i", 0.1613, 0.8888, 0.5331], ["O", "2i", 0.0974, 0.4952, 0.6029], ["O", "2i", 0.1044, 0.8284, 0.2638], ["O", "2i", 0.1132, 0.0153, 0.109], ["O", "2i", 0.1317, 0.1145, 0.3271], ["O", "2i", 0.1244, 0.7252, 0.7579], ["O", "2i", 0.2111, 0.4855, 0.8346], ["O", "2i", 0.2697, 0.5709, 0.3061], ["O", "2i", 0.2806, 0.099, 0.8185], ["O", "2i", 0.31, 0.7759, 0.1053], ["O", "2i", 0.3148, 0.2827, 0.613], ["O", "2i", 0.4717, 0.6421, 0.527], ["O", "2i", 0.4866, 0.1527, 0.0362]], "relaxed_in": "r²SCAN+U (U = 2.3 eV on Co)", "starting_structure": "a measured one from the Crystallography Open Database"}, "values": {"band_gap_eV": 4.55, "gap_type": "between opposite spins", "valence_top_at": "near k = (−0.17, 0.27, 0.4)", "conduction_bottom_at": "Γ", "least_direct_gap_eV": 4.72, "least_direct_gap_at": "zone-boundary point k = (0, 0.5, 0)", "sizes_of_the_largest_moments_within_atomic_spheres_μB": {"Co": 2.62}}, "ground_state": {"method": "r²SCAN+U", "program": "our DFT code", "energy_above_hull_meV_per_atom": 0, "band_gap_eV": 3.51, "magnetic_order_without_4f_moments": "ferrimagnetic"}, "notes_on_the_results": {"notes": ["The valence top is in the spin of the negative moments, and the conduction bottom in the other.", "The remaining notes are on the crystal's structure and ground state.", "Its opposed Co moments are equal, as in an antiferromagnet, and it counts as ferrimagnetic only because no symmetry relates their sites."]}, "run_times": {"this_property": ["Our DFT code, HSE06 single point with band energies (44 atoms, 12 k-points, bands at 9 k-points, spin-polarised): 34 min on 32 vCPUs (AMD EPYC)."]}}